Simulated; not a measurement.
{"formula": "LiAcTeO5", "space_group": "C2/c", "property": "refractive index and optical absorption", "method": {"name": "r²SCAN by independent particles, moved to HSE06's gap, without excitons, local fields, phonons or spin–orbit coupling", "program": "dft", "known_error": "In our tests on 54 crystals with direct gaps over 1.2 eV, it missed the refractive index measured below the gap by 3% on average, while Abbe numbers were about a quarter too high, and absorption near the edge was often only half the measured."}, "notes": ["If p, d or f levels of Te form a band edge, spin–orbit coupling mixes them, which can brighten a weak or forbidden transition, though not one that parity forbids, and can shrink the spread between polarisations.", "The remaining notes are on the crystal's structure and ground state.", "The gap in r²SCAN is typically 20 to 30% too narrow, by our tests."], "structure": {"cell": {"a": 6.459, "b": 9.505, "c": 7.255, "beta": 106.82}, "sites": [["Li", "4e", 0, 0.3087, 0.25], ["Ac", "4e", 0, 0.6545, 0.25], ["Te", "4a", 0, 0, 0], ["O", "4e", 0, 0.9272, 0.25], ["O", "8f", 0.0942, 0.1848, 0.0867], ["O", "8f", 0.2018, 0.444, 0.4464]], "relaxed_in": "r²SCAN", "starting_structure": "a calculated one from the Alexandria database"}, "values": {"refractive_index_at_long_wavelengths": 1.87, "electronic_permittivity": 3.48, "refractive_index_at_589_nm": 1.89, "refractive_index_at_589_nm_by_polarisation": {"at 20° from c": 1.86, "along b": 1.9, "at 37° from a": 1.92}, "birefringence_at_long_wavelengths": 0.055, "birefringence_at_589_nm": 0.057, "abbe_number": 46, "onset_of_direct_absorption_at_1_per_μm_eV": 4.93, "onset_above_band_gap_eV": 0.38, "onset_of_direct_absorption_at_10_per_μm_eV": 5.58, "direct_absorption_at_589_nm_per_μm": 0, "efficiency_of_an_ideal_solar_cell_0.5_μm_thick_by_direct_absorption_percent": 0.0}, "ground_state": {"method": "r²SCAN", "program": "dft", "energy_above_hull_meV_per_atom": 0, "magnetic_order": "none"}, "notes_on_the_results": {"notes": ["Every transition is moved up by 1.10 eV, which makes the least direct gap 4.70 eV, as in HSE06. The band gap in HSE06 is 4.55 eV, and without phonons nothing is absorbed between the two.", "The transition across r²SCAN's least direct gap, at Γ, is forbidden or nearly so: its Kane energy 2|p|²/m is under 0.01 eV. The first transition at that point whose mean Kane energy is 1 eV or more lies 0.22 eV higher.", "Some polarisation reaches 1 per μm at 4.89 eV, and at 5.05 eV all of them do, a spread of 0.16 eV. The first polarisation lies perpendicular to the bc plane and the last along c, 89° apart.", "Up to 12 eV, the mean ε₂, smoothed by 0.1 eV, has peaks of 1.4 at 7.1 eV and 7.0 at 10.7 eV.", "The onsets share the error of HSE06's gap. In our tests on crystals other than halides to which it gave 4 to 6 eV, HSE06 missed 14 measured band gaps by 0.4 eV on average, nearly always too narrow, and 28 edges of absorption by as much, either way."]}, "run_times": {"this_property": ["HSE06 single point with band energies (16 atoms, 24 k-points, bands at 2 k-points): 19 s on 16 vCPUs (Intel Xeon).", "r²SCAN single point with independent-particle optics, 2 runs (16 atoms, 84 k-points): 29 s (1 k-point for the optics, 52 empty bands) and 25 min (71 empty bands, k·p interpolation between the k-points) on 4 vCPUs (Intel Xeon).", "Together these used 1.8 vCPU-hours."]}}